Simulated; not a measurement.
{"formula": "Sc2Fe2Co15", "space_group": "R-3m", "property": "electric field gradients and quadrupole couplings", "method": {"name": "r²SCAN", "program": "dft", "known_error": "In our tests on 74 crystals, none a known magnet or with a U, 83 quadrupole couplings lay typically 10% from the measured ones, but small ones can be far off, and in four salts with nearly degenerate d orbitals Fe's Mössbauer splittings were mostly 1.6 to 3 times too large."}, "notes": ["The gradients are for atoms at rest. Vzz is the tensor's principal value of largest size. A coupling is the size of eQVzz/h, for the isotope's tabulated quadrupole moment Q (Stone, IAEA, INDC(NDS)-0833, 2021). A site's number counts its element's sites in the structure's order.", "The gradients are those of the magnetic state, whose order, uneven filling of the orbitals or slight distortion can give a site a gradient or an asymmetry that the structure's symmetry forbids. Where it makes a site's atoms differ, the largest is given. An NQR line leaves out the hyperfine field of that order, which would split it.", "The remaining notes are on the crystal's structure and ground state.", "r²SCAN puts the magnetic metals Cr, Fe and Co too low in energy beside many of their compounds, so one that has been made can seem unstable, most of all where that element is among its competing phases.", "r²SCAN can give a metal moments that are too large, or that the real one lacks, and can choose the wrong order."], "caution": "Some of these results are doubtful; see the notes after them.", "values": {"sites": {"Sc": {"Vzz_1e21_V_per_m2": 1.6, "asymmetry": 0.0, "Vzz_axis": "along c (towards a neighbouring Fe)", "isotope": "45Sc", "quadrupole_coupling_size_MHz": 8.51, "highest_NQR_line_MHz": 1.82}, "Fe": {"Vzz_1e21_V_per_m2": 0.19, "asymmetry": 0.0}, "Co1": {"Vzz_1e21_V_per_m2": 7.51, "asymmetry": 0.35, "isotope": "59Co", "quadrupole_coupling_size_MHz": 76.3, "highest_NQR_line_MHz": 16.1}, "Co2": {"Vzz_1e21_V_per_m2": -3.49, "asymmetry": 0.37, "isotope": "59Co", "quadrupole_coupling_size_MHz": 35.5, "highest_NQR_line_MHz": 7.49}, "Co3": {"Vzz_1e21_V_per_m2": 6.02, "asymmetry": 0.29, "isotope": "59Co", "quadrupole_coupling_size_MHz": 61.1, "highest_NQR_line_MHz": 13.0}}}, "structure": {"cell": {"a": 8.185, "c": 11.98}, "sites": [["Sc", "6c", 0, 0, 0.3479], ["Fe", "6c", 0, 0, 0.0994], ["Co", "9d", 0.5, 0, 0.5], ["Co", "18f", 0.2914, 0, 0], ["Co", "18h", 0.164, 0.836, 0.4835]], "relaxed_in": "r²SCAN", "starting_structure": "a calculated one from the Alexandria database"}, "ground_state": {"method": "r²SCAN", "program": "dft", "energy_above_hull_meV_per_atom": 40, "magnetic_order": "ferromagnetic"}, "notes_on_the_results": {"notes": ["At Fe, Co1, Co2 and Co3, a coarser mesh of k-points may change the gradient by up to a quarter, or by 0.04 × 10²¹ V/m² where it is small."]}, "run_times": {"this_property": ["r²SCAN single point with electric field gradients, 2 runs (19 atoms, spin-polarised): 53 s (500 k-points) and 2.1 min (832 k-points) on 16 vCPUs."]}}